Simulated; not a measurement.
{"fragment": "CH2CH2I", "formula": "C2H4I", "covered_by": "acac*, 4 in the cell, or 2.5 a nm²", "abbreviations": {"acac": "acetylacetonate, C5H7O2"}, "face": "Ru(0001)", "about": "Part of a network of reactions for the thermal atomic layer deposition of Ru on itself. The slab was cut from the crystal at rev-vdW-DF2's lattice (a = 2.711, c = 4.276 Å), and is 6.4 Å thick, with its lowest 50% of atoms held. In rev-vdW-DF2's tests of this slab with Cl, CO and an adatom, a finer k-mesh than the energies' moved an energy of adsorption by up to 0.01 eV (0.5%), a wider cell (where the site was the same) by 0.01 eV (0.6%), and more held layers by 0.07 eV (3.3%), where the percentages are of those energies' mean size.", "method": "Plane-wave PAW DFT in our DFT code. rev-vdW-DF2 made the structures and vibrations, from starts that learned potentials proposed, and r²SCAN+rVV10, optB88-vdW and RPBE are single points on those structures. optB88-vdW is close kin to rev-vdW-DF2, so their agreement shows little. RPBE has no dispersion, so it binds large fragments too weakly, to the slab and to each other. A star marks what is adsorbed. Energies are electronic, with no zero-point energy unless they say so. PET-MAD ran with D3 dispersion. The slab is Ru100, with its lowest 50 atoms held, in a cell of 1.59 nm² by 25 Å, with a dipole correction. Its k-mesh is 2×2 shifted for structures and 3×3 shifted for energies, which are extrapolated from a Gaussian smearing of 0.2 eV. Each energy had a search for lower electronic states. rev-vdW-DF2's also tested for a magnet, and the other methods have spin only where it found one. In a bond or a structure the slab's atoms are marked (s) and the layer's (l), and z is from the slab's highest atom under the layer alone. Atoms count as bonded within 1.22 times the sum of their covalent radii plus 0.1 Å, and hollows of different stacking aren't told apart. Wavenumbers are with the slab held still, so by the reduced mass the stretch of a bond to one of its atoms is too low, by up to about half where that atom is much the lighter. The layer is held still too, so the stretch of a heavy atom's bond to one of its light atoms can be several times too low. The layer's copies are spectators, and whatever the equation names is added to them. Every structure has that same count, which stay whole on the slab but are arranged anew, and its energy is taken against the layer alone, as its own search arranged it, which needn't be the lowest way. What is added can squeeze the spectators into the rest of a small cell, which can cost more than on a wide face at this coverage. Only a metal atom that is added, bare or in a complex, may bond to spectators, and not if one of its ligands is their like. Any other bond to one counts as another species, and so as another step. Whether such a layer would form, or last at a process's temperature, isn't tested here.", "the_layer_alone_in_rev-vdW-DF2": {"copies_by_their_bonds": {"C to 1 Ru (×2); O to 1 Ru (×2)": 2, "C to 1 Ru (×3); O to 1 Ru; O to 2 Ru": 1, "C to 1 Ru; H to 1 Ru (×2); O to 1 Ru (×2)": 1}}, "known_errors": ["Against 9 binding energies of H, O and small molecules on Ru, Rh and Ir, derived from measurements, the mean absolute error was 0.33 eV (29% of the mean size) in rev-vdW-DF2, 0.49 (43%) in r²SCAN+rVV10, 0.33 (29%) in optB88-vdW and 0.29 (25%) in RPBE. In rev-vdW-DF2, all of them were too strong. RPBE's error is mostly that of NH₃ and two alkanes, which it binds too weakly or not at all. In rev-vdW-DF2, 7 differences between them of over 0.2 eV (0.61 on average) were 25% off, and 100% had the right sign. So rev-vdW-DF2 missed our pass mark (0.2 eV and 25%, with differences under 50% off and 85% right in sign). Trends between faces are barely tested. No measured case had a halogen, a precursor or a large ligand, or was on Mo or a compound.", "That check is of clean faces. Among spectators only two values were checked, water's binding among O on Ru and CO's barrier to burning among O on Rh (with 0.44 of a layer, against the measured 0.5), and the mean absolute error was 0.18 eV (20% of the mean size) in rev-vdW-DF2, 0.33 (37%) in r²SCAN+rVV10, 0.18 (21%) in optB88-vdW and 0.27 (30%) in RPBE. These are too few for a pass.", "A lower arrangement may exist. A fragment that is no step's reactant has seldom had such a start.", "Of 161 random states and tops on covered faces, a search twice as long from another seed found one lower by over 0.1 eV for 29 (18%), by 1.12 eV at most, and only a higher one for 25. It found one for 1 of the 2 that had none.", "In 14 random cases with no spin in the narrower cells, VASP's r²SCAN+rVV10 gave the saddles' heights over their two ends within 0.008 eV of this program's on average (1.0% of their mean size), and 0.04 eV at worst."], "search": "The learned potential PET-MAD relaxed 69 starts, and then 32 changes to the lowest. Some were set aside, as it broke up (32 starts); a spectator broke up (2 starts); it bonded to a spectator (1 start). Another learned potential relaxed the lowest again. DFT relaxed 4 of the proposed structures.", "reaction": "2 CH4(g) + HI(g) → CH2CH2I* + 2.5 H2(g)", "its_energy_eV": {"covered": {"rev-vdW-DF2": 1.35, "r²SCAN+rVV10": 1.38, "optB88-vdW": 1.17, "RPBE": 2.58, "range": "1.41 eV, 87% of their mean size (0.21 eV without RPBE)", "signs": "agree"}}, "in_rev-vdW-DF2": {"bonded": "C to 2 Ru; I to 2 Ru", "bonds_to_the_slab_Å": {"C1–Ru(s)": [2.17, 2.54], "I7–Ru(s)": [2.65, 2.77]}, "own_bonds_Å": {"C1–H2": 1.13, "C1–H3": 1.13, "C1–C4": 1.49, "C4–H5": 1.09, "C4–H6": 1.1, "C4–I7": 2.33}, "bader_charge_e": -0.16, "bader_charges_e": {"C1": -0.23, "H2": -0.03, "H3": 0.01, "C4": -0.11, "H5": 0.09, "H6": 0.01, "I7": 0.1}, "work_function_eV": {"the_layer_alone": 3.63, "with_it": 3.15}, "wavenumbers_cm-1": "56 68 118 129 188 226 337 391 562 728 966 979 1005 1096 1234 1272 1394 2582 2675 2930 3066", "to_the_nearest_spectators_Å": ["H2–H(l) 2.02", "I7–C(l) 3.39", "I7–O(l) 3.65"], "structure_Å": "C1 0.00 0.00 1.73; H2 -1.08 -0.33 1.84; H3 -0.01 1.10 1.96; C4 0.78 -0.66 2.82; H5 1.80 -0.26 2.94; H6 0.26 -0.81 3.78; I7 1.19 -2.87 2.22; Ru(s) 0.99 -0.48 -0.14; Ru(s) -1.63 -0.49 -0.15; Ru(s) 2.40 -2.83 -0.14; Ru(s) -0.29 -2.84 -0.13; H(l) -2.72 -0.22 3.00; C(l) -0.27 -5.85 2.87; O(l) 4.02 -0.57 2.05"}, "notes": ["On the clean face it relaxed to C2H4* + I*.", "Some of the clean face's values are from a cell of another width."], "doubts": ["Some of these results are doubtful; see the notes after them."], "notes_on_the_results": {"doubts": ["In rev-vdW-DF2 2 of 4 starts of CH2CH2I* didn't stay as they were. The lowest of those became C2H4* + I*, 1.70 eV below the given state, which may be short-lived."]}, "run_times": ["a search for a fragment's layers with the learned potential PET-MAD (226 atoms): 8,138 s on 16 vCPUs (AMD EPYC).", "anneals by molecular dynamics, and relaxations with a learned potential, and not DFT (156 atoms): 108 s on one shared H100.", "relaxations with a learned potential, and not DFT, 2 runs (156 to 163 atoms): 3 to 5 s each on one shared H100.", "rev-vdW-DF2 relaxation of a slab in our DFT code, 8 runs (156 to 163 atoms): 301 to 1,219 s each on 16 vCPUs (AMD EPYC, Intel Xeon).", "a run of our DFT code that needed more memory (156 atoms): 382 s on 16 vCPUs (AMD EPYC).", "rev-vdW-DF2 single point on a slab in our DFT code, with a search for lower electronic states (156 atoms): 546 s on 32 vCPUs (AMD EPYC).", "a search for a fragment's poses with the learned potential PET-MAD (107 atoms): 1,117 s on 16 vCPUs (AMD EPYC).", "a search for a fragment's poses among spectators with the learned potential PET-MAD (163 atoms): 832 s on 16 vCPUs (AMD EPYC).", "rev-vdW-DF2 single point on a slab in our DFT code, with a search for lower electronic states, 3 runs (156 to 163 atoms): 96 to 1,641 s each on 16 vCPUs (AMD EPYC).", "r²SCAN+rVV10 single point on a slab in our DFT code, with a search for lower electronic states, 2 runs (156 to 163 atoms): 337 to 575 s each on 16 vCPUs (AMD EPYC).", "optB88-vdW single point on a slab in our DFT code, with a search for lower electronic states, 2 runs (156 to 163 atoms): 158 to 174 s each on 16 vCPUs (AMD EPYC).", "RPBE single point on a slab in our DFT code, with a search for lower electronic states, 2 runs (156 to 163 atoms): 143 to 229 s each on 16 vCPUs (AMD EPYC, Intel Xeon).", "rev-vdW-DF2 force constants of an adsorbate by finite differences in our DFT code, 2 runs (163 atoms): 1,283 to 1,359 s each on 16 vCPUs (AMD EPYC)."]}